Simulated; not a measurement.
{"conductor": "Ir (fcc)", "space_group": "Fm-3m (225)", "shape": "a free-standing (111) film", "atoms_in_the_bare_cut's_repeat": "Ir", "nominal_thickness_nm_at_r²SCAN's_lattice": 0.22, "series": ["The (111) films of Ir (fcc)"], "about": "The ballistic conductance counts the channels that are open along the current, with the atoms at rest. It's the most that this perfect periodic structure could pass, with ideal contacts, and isn't a resistivity: a real line conducts far less once it's longer than a mean free path, and roughness can scatter its surface's states most.", "method": "Plane-wave PAW DFT in VASP, in r²SCAN, PBEsol and RPBE, at 450 eV, with the datasets Ir, about 15 Å of vacuum and no dipole correction. The structure is r²SCAN's, and in PBEsol and RPBE it's scaled evenly to that method's own bulk volume, without being relaxed again. The self-consistent run, which gives the work function, has a Gaussian smearing of 0.06 eV, and k-points that span 60 Å or more. In its fixed potential we took the bands and their slopes at 1410 k-points in r²SCAN, on a mesh that is 4 times as fine near the Fermi level. Our own script then continued each level linearly across its cell of that mesh, found the chemical potential at 300 K, and averaged the number of open channels over the electrons' energies. The bulk's values are calculated likewise, along the same direction. The nominal thickness is that of a layer that holds the conductor's atoms at the bulk's mean volume for an atom. The excess energy is at 0 K, over as much of the bulk crystal as its atoms make. 1 fΩ m² is 10⁻¹⁵ Ω m², and one quantum is 77.5 µS.", "structure_found_by": "It's a flat cut through the crystal. It keeps r²SCAN's bulk lattice along its plane, in the shortest repeat. PBEsol relaxed all its atoms, both as cut and from a shaken start with no symmetry. The shaken one ended no lower, to within 3 meV, so r²SCAN then relaxed the other. Longer repeats and other packings weren't searched, so it needn't be the lowest form, and a real film might reconstruct or break up. r²SCAN's relaxation has 0.1 eV of smearing, and k-points that span 40 Å or more. With those it also tried a start with parallel moments. The cell is 0.103 eV lower with moments, so it was relaxed again with them, and the other methods start from those. Each method's final run also started from larger moments, whose state is taken, with no further relaxation, if it's over 3 meV lower. Another magnetic order may be lower still.", "tests": "Our sums gave free electrons' exact conductance within 1% in one, two and three dimensions, but they can miscount at a node or a small gap, usually upwards, unless the mesh there is very fine. Several metals' bulk conductances are within about 1% of those that a second code, our DFT code, gave by another method, and CoSi's and CuAl2's within 3%. A finer mesh moved most tested bulks' by at most about 1%. In seven films, of Cu, Ru, Mo, NiAl, MoP, CoSi and NbAs, a cutoff of 600 eV, 5 Å more vacuum, denser k-points or a finer mesh for the bands moved r²SCAN's conductance by at most 1.1%, its excess energy by 0.4% and its work function by 0.03 eV (0.7%). ", "lab_check": "The conductance hasn't been checked against measurements. The work functions missed our check, on 24 clean faces of ten elements, in films of 1.5 nm or more, against Derry, Kern and Worth's recommended values (as arXiv:1902.07811 quotes them). On average r²SCAN's were 0.28 eV (5.9%) off, PBEsol's 0.20 eV (4.2%) and RPBE's 0.41 eV (8.7%), mostly too low, where our mark was 5%. Their changes between faces were 38 to 43% off, against a mark of 35%, though about 89% had the right sign.", "doubts": ["Some of these results are doubtful; see the notes after them."], "results": {"r²SCAN": {"ballistic_conductance_along": {"[10-1]": {"in_quanta_of_2e2_over_h_per_nm_of_width": 8.87, "per_area_of_the_cross_section_per_fOhm_m2": 3.09, "the_bulk's_per_fOhm_m2": 2.01, "over_the_bulk's": 1.54, "quanta_with_the_chemical_potential_shifted_by_eV": {"-0.2": 8.78, "-0.1": 8.81, "+0.1": 8.9, "+0.2": 8.74}, "percent_in_the_up_spin": 30, "conductivity_over_the_bulk's_if_all_states_had_one_lifetime": 1.62}, "[1-21]": {"in_quanta_of_2e2_over_h_per_nm_of_width": 8.67, "per_area_of_the_cross_section_per_fOhm_m2": 3.02, "the_bulk's_per_fOhm_m2": 1.99, "over_the_bulk's": 1.52, "quanta_with_the_chemical_potential_shifted_by_eV": {"-0.2": 8.59, "-0.1": 8.62, "+0.1": 8.69, "+0.2": 8.42}, "percent_in_the_up_spin": 30, "conductivity_over_the_bulk's_if_all_states_had_one_lifetime": 1.62}}, "density_of_states_at_the_chemical_potential_per_eV_and_atom_of_the_conductor": 1.49, "the_bulk's_density_of_states": 0.876, "work_function_eV": 6.01, "excess_energy_eV_per_atom": 2.08, "excess_energy_per_nominal_surface_J_m2": 2.59, "moments_in_the_atoms'_spheres_muB": {"least": 1.32, "most": 1.32, "sum": 1.32}}, "PBEsol": {"lengths_scaled_by": 0.9951, "ballistic_conductance_along": {"[10-1]": {"in_quanta_of_2e2_over_h_per_nm_of_width": 10.5, "per_area_of_the_cross_section_per_fOhm_m2": 3.67, "the_bulk's_per_fOhm_m2": 2.04, "over_the_bulk's": 1.8, "quanta_with_the_chemical_potential_shifted_by_eV": {"-0.2": 10.8, "-0.1": 10.6, "+0.1": 10.1, "+0.2": 8.99}, "percent_in_the_up_spin": 37, "conductivity_over_the_bulk's_if_all_states_had_one_lifetime": 1.65}, "[1-21]": {"in_quanta_of_2e2_over_h_per_nm_of_width": 10.2, "per_area_of_the_cross_section_per_fOhm_m2": 3.57, "the_bulk's_per_fOhm_m2": 2.02, "over_the_bulk's": 1.76, "quanta_with_the_chemical_potential_shifted_by_eV": {"-0.2": 10.5, "-0.1": 10.4, "+0.1": 9.69, "+0.2": 8.71}, "percent_in_the_up_spin": 36, "conductivity_over_the_bulk's_if_all_states_had_one_lifetime": 1.65}}, "density_of_states_at_the_chemical_potential_per_eV_and_atom_of_the_conductor": 2.58, "the_bulk's_density_of_states": 0.895, "work_function_eV": 6.28, "excess_energy_eV_per_atom": 2.308, "excess_energy_per_nominal_surface_J_m2": 2.91, "moments_in_the_atoms'_spheres_muB": {"least": 0.9, "most": 0.9, "sum": 0.9}}, "RPBE": {"lengths_scaled_by": 1.0091, "ballistic_conductance_along": {"[10-1]": {"in_quanta_of_2e2_over_h_per_nm_of_width": 9.47, "per_area_of_the_cross_section_per_fOhm_m2": 3.27, "the_bulk's_per_fOhm_m2": 1.99, "over_the_bulk's": 1.64, "quanta_with_the_chemical_potential_shifted_by_eV": {"-0.2": 9.88, "-0.1": 9.74, "+0.1": 9.12, "+0.2": 8.66}, "percent_in_the_up_spin": 33, "conductivity_over_the_bulk's_if_all_states_had_one_lifetime": 1.64}, "[1-21]": {"in_quanta_of_2e2_over_h_per_nm_of_width": 9.27, "per_area_of_the_cross_section_per_fOhm_m2": 3.2, "the_bulk's_per_fOhm_m2": 1.98, "over_the_bulk's": 1.62, "quanta_with_the_chemical_potential_shifted_by_eV": {"-0.2": 9.63, "-0.1": 9.51, "+0.1": 8.87, "+0.2": 8.34}, "percent_in_the_up_spin": 32, "conductivity_over_the_bulk's_if_all_states_had_one_lifetime": 1.64}}, "density_of_states_at_the_chemical_potential_per_eV_and_atom_of_the_conductor": 2.25, "the_bulk's_density_of_states": 0.967, "work_function_eV": 5.86, "excess_energy_eV_per_atom": 1.817, "excess_energy_per_nominal_surface_J_m2": 2.22, "moments_in_the_atoms'_spheres_muB": {"least": 1.21, "most": 1.21, "sum": 1.21}}, "PBEsol+SOC": {"no_result": "It's magnetic in PBEsol, and we added spin–orbit coupling only where there are no moments."}}, "agreement_on_the_conductance_per_area": {"[10-1]": {"range_across_methods_as_percent_of_their_mean": 18, "it_is": "above the bulk's in every method"}, "[1-21]": {"range_across_methods_as_percent_of_their_mean": 17, "it_is": "above the bulk's in every method"}}, "inside_the_film": {"about": "In r²SCAN. The shares of the conductance along [10-1] weigh each state by its projections on the atoms' spheres, which favour d orbitals.", "layers": 1, "percent_of_the_conductance_by_layer_from_the_top": [["Ir", 100.0]]}, "structure_in_r²SCAN": {"repeat_A": [[2.724, 0.0, 0.0], [1.362, 2.3591, 0.0]], "currents'_directions": {"[10-1]": [1.0, 0.0, 0.0], "[1-21]": [0.0, -1.0, 0.0]}, "atoms_A": [["Ir", 0.0, 0.0, 7.5]], "their_moments_muB": [1.4]}, "notes_on_the_results": {"doubts": ["The density hadn't fully settled in the relaxation's last step, so the structure and the moments that are listed with it are less sure.", "It has moments in r²SCAN, unlike the bulk in these runs. r²SCAN tends to overestimate a metal's moments, so they may be too large or spurious."]}, "run_times": ["r²SCAN relaxation of a bulk crystal, in VASP, 2 runs (1 atoms): 13 to 29 s each on 16 vCPUs (AMD EPYC).", "r²SCAN bands of a bulk crystal, in VASP (1 atoms): 200 s on 16 vCPUs (AMD EPYC).", "PBEsol relaxation of a bulk crystal, in VASP, 2 runs (1 atoms): 6 to 26 s each on 16 vCPUs (AMD EPYC).", "PBEsol bands of a bulk crystal, in VASP (1 atoms): 95 s on 16 vCPUs (AMD EPYC).", "RPBE relaxation of a bulk crystal, in VASP, 2 runs (1 atoms): 7 to 15 s each on 16 vCPUs (AMD EPYC).", "RPBE bands of a bulk crystal, in VASP (1 atoms): 379 s on 16 vCPUs (AMD EPYC).", "PBEsol bands with spin–orbit coupling of a bulk crystal, in VASP (1 atoms): 740 s on 16 vCPUs (AMD EPYC).", "PBEsol relaxation of a film, in VASP, 2 runs (1 atoms): 6 to 9 s each on 16 vCPUs (AMD EPYC, Intel Xeon).", "r²SCAN relaxation of a film, in VASP, 2 runs (1 atoms): 15 to 47 s each on 16 vCPUs (AMD EPYC, Intel Xeon).", "r²SCAN single point of a film, in VASP, 2 runs (1 atoms): 65 to 113 s each on 16 vCPUs (AMD EPYC, Intel Xeon).", "r²SCAN bands of a film, in VASP (1 atoms): 777 s on 16 vCPUs (Intel Xeon).", "r²SCAN single point of a bulk crystal, in VASP (1 atoms): 42 s on 16 vCPUs (AMD EPYC).", "PBEsol bands of a film, in VASP (1 atoms): 282 s on 16 vCPUs (AMD EPYC).", "PBEsol single point of a film, in VASP (1 atoms): 52 s on 16 vCPUs (AMD EPYC).", "PBEsol single point of a bulk crystal, in VASP (1 atoms): 28 s on 16 vCPUs (Intel Xeon).", "RPBE bands of a film, in VASP (1 atoms): 223 s on 16 vCPUs (AMD EPYC).", "RPBE single point of a film, in VASP (1 atoms): 36 s on 16 vCPUs (AMD EPYC).", "RPBE single point of a bulk crystal, in VASP (1 atoms): 20 s on 16 vCPUs (Intel Xeon)."]}